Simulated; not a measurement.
{"title": "Infrared bands before and after a step. Dissociative adsorption, on bare Cu₂O(111): HfCl₄ dissociates at its bond to Cl", "sort": "dissociative adsorption", "process": "Steps of this sort occur in chemical vapour and atomic layer deposition. These molecules and this surface are one of many combinations that were calculated for comparison, and need not be a working process.", "equation": "HfCl₄ → HfCl₃* + Cl*", "notation": "A star marks what is bound to the surface.", "surface": "bare Cu₂O(111)", "molecules": ["HfCl₄, hafnium tetrachloride"], "series": [{"series": "on several surfaces: HfCl₄ dissociates at its bond to Cl", "what_changes": "the surface", "here": "bare Cu₂O(111)"}, {"series": "on bare Cu₂O(111): MCl₄ dissociates at its bond to Cl", "what_changes": "the central atom M", "here": "Hf"}, {"series": "on bare Cu₂O(111): HfL₄ dissociates at its bond to L", "what_changes": "the ligand L", "here": "Cl"}], "method": {"structures": "The slab was cut from the bulk crystal, with 4 trilayers, of which the lowest 2 are held. Its back is bare and relaxed. The cell has r²SCAN+rVV10's own lattice constants. This is the stoichiometric face, whose singly bonded Cu have sunk sideways, 1.6 Å from their sites, and move easily. A face without them may be more stable, and wasn't tried. A learned potential (or in a few steps a rule) proposed the step's product, and r²SCAN+rVV10 in our DFT code relaxed it and the surface before the step. Lower forms may exist. The periodic cell is 11.96 by 11.96 Å at 120°, with about 10 Å of vacuum along z. For this record each method relaxed all but the 48 held atoms again, in that same cell, by our quasi-Newton optimiser on VASP's forces, to 0.015 eV/Å unless a doubt says otherwise.", "dft": "Plane-wave PAW DFT in VASP 6.6.1, with a cutoff of 520 eV, the Γ point alone, Gaussian smearing of 0.01 eV, a dipole correction, and no spin unless a note says so. A value is r²SCAN+rVV10's unless it names another method.", "vibrations": "Each method's force constants are from central differences of its forces, at ±0.03 Å, or ±0.015 Å for an H on C, N, O, F or another H. Only the atoms whose positions are listed move: the added and the reacting groups, some other groups whose bond to H the step stretches, shortens or turns, and some of the atoms that hold them. The others are held in place, and atoms that a translation of the slab relates share their constants.", "bands": "A band gathers nearby modes with one assignment, and gives their summed intensity and their mean wavenumber, weighted by the intensities of r²SCAN+rVV10's modes. Another method's modes, and those with every moving H replaced by D, are matched by overlap, and left out where that is poor. Modes under 300 cm⁻¹ aren't given, nor the slab's own, nor most that are dark because like groups move out of phase. A band's coupling is the kinetic energy that the held neighbours would have as free masses, as a share of its own. It's stated from 4%, where the band is less sure, and the band is left out from 8%, or from 30% for a ligand's own motion. Some that are given still lie among the slab's own phonons, and would mix with them.", "assignments": "Our code makes the assignments, by each bond's share of the potential energy and the bends' kinetic energies. Shares are rough for bends, and for bonds in a ring or a bridge, so a name with a share under half is unsure too. “On” lists a group's bonded neighbours, and a dash says nothing of a bond's order. Symmetric and antisymmetric compare a bridge's bonds to like atoms, and otherwise the like bonds of the atom that is named first. A force constant is the Cartesian one between the bond's two atoms, along the bond, and not a valence one.", "intensities": "An intensity is the usual double-harmonic one, per mole of cells, for only the named directions of the field. The normal one is from the slope of the whole cell's dipole, so it includes the slab's screening, and is that for a field in the vacuum. No in-plane one is given for a structure with spin, a gap under 0.5 eV or Born charges that failed our checks, where a band that looks weak may be strong for a field along the surface."}, "known_errors": ["Against 27 measured bands of groups on oxides and nitrides, mostly as powders or films, r²SCAN+rVV10's wavenumbers (with anharmonicity for stretches of H, and otherwise harmonic) are a median 1.5% off, or 27 cm⁻¹, with 11 too high. 25 are within 6%, and the worst is 9% off. Of 24 differences of 20 cm⁻¹ or more between like bands, 19 have the right sign, and their median error is 60%. 2 more measured bands couldn't be matched with a calculated one. 1 hadn't finished, and couldn't turn the verdict. That missed our marks, which were a median of 2.5%, nine in ten within 6%, four signs in five, and differences to 50%.", "Intensities weren't checked on surfaces. In 21 measured bands of 8 small gases, r²SCAN+rVV10's are a median 18% off, and lie between 0.7 and 1.6 times the measured ones, which are themselves unsure by 10 to 20%.", "On 10 structures, letting one more shell of atoms move moved the bands above 1200 cm⁻¹ by a median of under 0.1% (at most 0.9%), and moved or split the lower ones by a median 0.7% (at most 7.4%). The former's intensities of over 10 km/mol changed by a median of under 1% (at most 87%).", "On 10 structures, a cutoff of 800 eV with finer grids (or on a metal a finer k-mesh and semicore shells) moved the bands above 1200 cm⁻¹ by a median 0.4% (at most 0.9%), and moved or split the lower ones by a median 0.2% (at most 2.1%). The former's intensities of over 10 km/mol changed by a median 3% (at most 25%).", "Wavenumbers are unscaled, and are for this one structure at rest, with its periodic images moving in phase. Overtones, Fermi resonances, line widths, temperature, other conformers and sites, and coupling to groups that are held are all left out."], "after_the_step": {"moving_atoms": "Cu₈HfO₂Cl₄", "modes_given": "4 of 45", "bands": [{"assignment": "mixed symmetric Hf–O stretch and Cu–O stretch", "modes": 1, "harmonic_per_cm": {"r²SCAN+rVV10": 732, "rev-vdW-DF2": 712, "PBEsol": 712}, "normal_intensity_km_per_mol": {"r²SCAN+rVV10": 71, "rev-vdW-DF2": 66, "PBEsol": 61}}, {"assignment": "mixed antisymmetric Hf–O stretch and Cu–O stretch", "modes": 1, "harmonic_per_cm": {"r²SCAN+rVV10": 656, "rev-vdW-DF2": 639, "PBEsol": 641}, "normal_intensity_km_per_mol": {"r²SCAN+rVV10": 0.0, "rev-vdW-DF2": 0.2, "PBEsol": 0.0}}, {"assignment": "antisymmetric Cu–O stretch of O on three Cu and Hf", "at": "O95", "modes": 1, "harmonic_per_cm": {"r²SCAN+rVV10": 522, "rev-vdW-DF2": 512, "PBEsol": 508}, "normal_intensity_km_per_mol": {"r²SCAN+rVV10": 0.1, "rev-vdW-DF2": 0.1, "PBEsol": 0.1}, "bond_Å": {"r²SCAN+rVV10": 1.858, "rev-vdW-DF2": 1.862, "PBEsol": 1.857}, "force_constant_eV_per_Å2": 10.2}, {"assignment": "Hf–Cl stretch of Cl on Hf", "at": "Cl100", "share_percent": 73, "mixed_with": "Cu–O stretch of O on three Cu and Hf (16%)", "coupling_percent": 4, "modes": 1, "harmonic_per_cm": {"r²SCAN+rVV10": 373, "rev-vdW-DF2": 363, "PBEsol": 369}, "normal_intensity_km_per_mol": {"r²SCAN+rVV10": 51, "rev-vdW-DF2": 25, "PBEsol": 47}, "bond_Å": {"r²SCAN+rVV10": 2.35, "rev-vdW-DF2": 2.355, "PBEsol": 2.346}, "force_constant_eV_per_Å2": 12.9}], "strongest_left_out_for_their_coupling": ["Cu–Cl stretch of Cl on Cu", "Cu–O stretch of O on three Cu and Hf", "Cu–Cl stretch of Cl on Cu and Hf"], "agreement": "rev-vdW-DF2's wavenumbers lie a mean 2.5% below r²SCAN+rVV10's, and it agrees on the order of 3 of 3 pairs of bands 20 to 200 cm⁻¹ apart. PBEsol's wavenumbers lie a mean 2.2% below r²SCAN+rVV10's, and it agrees on the order of 3 of 3 pairs of bands 20 to 200 cm⁻¹ apart.", "positions_Å": "O76 6.12 7.01 13.60; Cu77 5.73 10.45 12.58; Cu78 8.98 5.12 12.72; Cu80 3.13 5.48 12.69; Cu83 7.20 2.94 12.55; Cu84 4.67 7.99 12.79; Cu86 7.15 8.16 12.37; Cu87 4.50 3.11 12.53; Cu92 5.69 5.77 11.94; O95 5.92 4.06 13.27; Hf97 6.11 5.44 14.70; Cl98 5.54 10.11 14.61; Cl99 8.60 5.13 14.84; Cl100 6.01 5.47 17.05; Cl101 3.53 5.40 14.79"}, "notes": ["No bands were calculated before the step, where the reacting site has only bare atoms."], "run_times": ["r²SCAN+rVV10 relaxation in VASP, after a rough warm-up in PBEsol (101 atoms): 1,692 s on 32 vCPUs (AMD EPYC).", "r²SCAN+rVV10 force constants and dipole derivatives by finite differences in VASP, after a rough warm-up in PBEsol, 4 runs (101 atoms): 6,407 to 11,306 s each on 32 vCPUs (AMD EPYC).", "rev-vdW-DF2 relaxation in VASP, after a rough warm-up in PBEsol (101 atoms): 5,528 s on 16 vCPUs (AMD EPYC).", "rev-vdW-DF2 force constants and dipole derivatives by finite differences in VASP, after a rough warm-up in PBEsol, 2 runs (101 atoms): 13,091 to 13,233 s each on 16 vCPUs (AMD EPYC).", "PBEsol relaxation in VASP, after a rough warm-up in PBEsol (101 atoms): 3,206 s on 16 vCPUs (Intel Xeon).", "PBEsol force constants and dipole derivatives by finite differences in VASP, after a rough warm-up in PBEsol, 2 runs (101 atoms): 6,852 to 11,521 s each on 16 vCPUs (AMD EPYC, Intel Xeon)."]}